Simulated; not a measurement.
{"formula": "Be3Mn4Si3O12Te", "space_group": "P-43n", "property": "altermagnetism and spin splitting", "method": {"name": "r²SCAN+U (U = 1.7 eV on Mn)", "program": "dft", "known_error": "Its classing of a given order agreed with a second analysis for all 137 antiferromagnets in our tests, and r²SCAN overstated the largest splitting by 40% in the one metal that we set against photoemission (Yang et al., arXiv:2405.12575)."}, "notes": ["These values belong to the calculated collinear order, which may well not be the real one, and another order would have others.", "The remaining notes are on the crystal's structure and ground state.", "In our tests on oxides, the gap in r²SCAN with a U missed measured ones by 0.5 eV on average, and was about as often too wide as too narrow.", "With spin–orbit coupling a gap in r²SCAN+U is usually too narrow, so it needn't be nearer the real one than the gap without.", "r²SCAN+U can choose the wrong magnetic order, or give one to a crystal that really has none."], "caution": "The crystal's structure or ground state is in some doubt; see the notes after the results.", "structure": {"cell": {"a": 8.435}, "sites": [["Be", "6c", 0.25, 0.5, 0], ["Mn", "8e", 0.188, 0.188, 0.188], ["Si", "6d", 0.25, 0, 0.5], ["O", "24i", 0.0737, 0.356, 0.6443], ["Te", "2a", 0, 0, 0]], "relaxed_in": "r²SCAN+U (U = 1.7 eV on Mn)", "starting_structure": "a calculated one from the Materials Project"}, "values": {"is_altermagnet": true, "largest_spin_moment_within_a_sphere_μB": 4.12, "wave_type": "d", "mean_splitting_in_the_top_1_eV_of_filled_states_eV": 0.016, "mean_splitting_in_the_bottom_1_eV_of_empty_states_eV": 0.021, "largest_splitting_in_those_filled_states_eV": 0.075, "is_clearly_below_other_sorts_of_order": false, "best_other_order_less_best_altermagnet_meV_per_magnetic_atom": 0.1}, "ground_state": {"method": "r²SCAN+U", "program": "dft", "energy_above_hull_meV_per_atom": 0, "magnetic_order": "antiferromagnetic"}, "notes_on_the_results": {"notes": ["In the calculated order, spins are opposed in 2/3 of the Mn–Mn pairs at 4.47 Å and in 2/3 at 6.15 Å. The real crystal's pattern can be another.", "It is an altermagnet, of d-wave type. No translation or inversion takes one spin's atoms to the other's, but a fourfold rotoinversion does. So the two spins' bands are split, with a sign that changes across two surfaces through Γ. Of the orders that were searched, the best that isn't an altermagnet lies within 0.5 meV per Mn of it, which is too close to rank. That compares the best order of each sort on the structure and k-points of the search's rougher runs, and so leaves out what each gains by relaxing. The two oppose about the same shares of the near pairs of spins, so a list of orders by those shares may show them as one. An order that alternates from cell to cell is no altermagnet. For each of the 5 distinct ways to double the cell, the one that is most like this order was also run, with no atom moved from this order's own relaxed structure. The lowest of those, which alternates across the (110) planes, lies within 0.5 meV per Mn of it, which is too close to rank. The energy that is given for the best other order counts the lowest of the doubled cells too.", "The splittings leave out spin–orbit coupling, and are between each band and the same band of the other spin at its k-point. A mean splitting is over a mesh of 251 k-points that is skewed to keep off the planes where symmetry allows no splitting. The largest splitting found in the top 1 eV of the filled states is 0.075 eV, between −0.12 and −0.04 eV from the valence top, at a point near k = (0.3, 0.2, 0). Bands are paired in order of energy, which understates a splitting where they cross. Here k is in the reciprocal axes of the conventional cell.", "The remaining notes are on the crystal's structure and ground state.", "The ground state's band edges weren't searched for again with spin–orbit coupling, so its gap with that may be too wide."]}, "run_times": {"this_property": ["r²SCAN+U single point with band energies (46 atoms, 5×5×5 k-mesh, bands at 125 k-points, spin-polarised): 3.5 min on 16 vCPUs (AMD EPYC).", "r²SCAN+U single point, 6 runs (spin-polarised): from 28 s (46 atoms, 32 k-points) to 92 s (92 atoms, 16 k-points) on 16 vCPUs, summing to 4.8 min.", "Together these used 2.2 vCPU-hours."]}}